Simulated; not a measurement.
{"formula": "HoAuSn", "space_group": "P6_3mc", "property": "optical response and colour of a metal", "method": {"name": "r²SCAN", "program": "our DFT code", "known_error": "In our tests on 21 metals, its reflectance near 633 nm missed the measured one by 4 percentage points in the median, but by 19 to 28 in copper, TiN and AuAl₂, and in an earlier test by 38 in VN."}, "notes": ["The spectrum is that of independent particles, without local fields or spin–orbit coupling. The free electrons' damping isn't calculated, but taken as 0.1 eV. The transitions between bands are smeared by 0.1 eV, and their lifetimes, which would smooth peaks and dips, are left out.", "A reflectance is a flat surface's at normal incidence, and the colour is that of its mirror reflection in daylight. They and ε are means over polarisations. The film is free-standing and has that mean ε, and the sunlight is AM1.5G. The sphere is far smaller than the wavelength, and a value for a range is a mean over photon energy.", "r²SCAN puts the filled d bands of Au too high, so any transitions from them begin too low, in a true metal by some tenths of an eV. The 4f electrons of Ho are held in the core, so every transition from or to them is missing.", "The lowest plasmon is taken as the first energy at which ε₁ rises through zero with an ε₂ under 2, or under 5 if that zero is sharp. The strongest peak of energy loss can lie far higher. Over 8 eV ε₁ often grazes zero, so the plasmon can be many eV wide, and another zero could have counted. Its energy hasn't been tested against measurement.", "The remaining notes are on the crystal's structure and ground state.", "A real form can lie above another if it is made at high pressure or temperature. DFT can also misrank two forms, as r²SCAN puts rutile above anatase, and hcp Co above bcc.", "Ho is calculated as trivalent, with its 4f electrons held in the core, so their moment and levels are left out. Its PAW file is pslibrary's, regenerated with an added f projector that was set by agreement with VASP.", "The ground state's values with spin–orbit coupling are our DFT code's without it, plus the changes that VASP finds in r²SCAN, since our DFT code can't add it with our PAW files that hold 4f electrons in the core."], "values": {"unscreened_plasma_energy_of_free_electrons_eV": 1.69, "least_unscreened_plasma_energy_over_polarisations_eV": 1.12, "polarisation_of_plasmon_and_onset": "across c", "lowest_plasmon_eV": 13.45, "interband_onset_eV": null, "reflectance_percent": {"450 nm": 56, "550 nm": 56, "633 nm": 55, "650 nm": 54}, "permittivity_at_633_nm": {"ε1": 22, "ε2": 29}, "interband_ε2": {"0.5 eV": 0.59, "0.75 eV": 6.3, "1 eV": 17, "1.25 eV": 16, "1.5 eV": 14, "2 eV": 30, "3 eV": 15, "5 eV": 7.9}, "colour_CIELAB": {"L*": 80, "a*": -1, "b*": 0, "C*": 1}, "sunlight_absorbed_by_an_opaque_piece_percent": 49, "daylight_through_a_10_nm_film_percent": 14, "width_of_hyperbolic_range_eV": 0.0, "absorption_of_a_small_sphere_in_water_um2_per_um3": {"400 to 700 nm": 9.9, "700 to 1350 nm": 2.5}, "mean_interband_ε2_from_800_to_2500_nm": 12}, "structure": {"cell": {"a": 4.649, "c": 7.432}, "sites": [["Ho", "2a", 0, 0, 0], ["Au", "2b", "1/3", "2/3", 0.1664], ["Sn", "2b", "1/3", "2/3", 0.7733]], "relaxed_in": "r²SCAN", "starting_structure": "a calculated one from the Materials Project"}, "ground_state": {"method": "r²SCAN", "program": "our DFT code", "energy_above_hull_meV_per_atom": 64, "magnetic_order_without_4f_moments": "none"}, "notes_on_the_results": {"notes": ["The free electrons' plasma energy is 1.69 eV (1.9 across c and 1.1 along c). The plasmon is given for light polarised across c, where the crystal conducts best. That polarisation's ε₁ first rises through zero at 0.41 eV, but with an ε₂ of 7.9 that is too damped to count as a plasmon. The lowest zero that is sharp, or has little loss, is the plasmon at 13.45 eV.", "Up to 8 eV, the mean ε₂ of the transitions between bands has local peaks of 21 at 1.1 eV and 29 at 2.1 eV. For light polarised across c, the ε₂ of the transitions between bands is already over 1 at 0.3 eV, the lowest energy that is looked at, so no onset is given. A clear window, in which it stays under 1 just above the plasmon, is looked for only where the plasmon lies under 5 eV.", "The absorption of a small sphere of it in water has no strong, clear peak between 0.5 and 5 eV, but rises to 69 μm² per μm³ by 5 eV. The sphere's plasmon needs ε₁ near −3.5 and a small ε₂.", "From 2.51 eV to 3.87 eV, ε₁ is negative for one polarisation and positive for another, and that is the widest of several such stretches. But to count as hyperbolic it has to be larger in size than ε₂ in both, and no such range is 0.05 eV wide. Within that stretch it comes nearest at 3.44 eV, where ε is 3.7 + 14i across c and −2.6 + 10i along c.", "The remaining notes are on the crystal's structure and ground state.", "The crystal lies 64 meV per atom above another structure of this formula, a measured one (COD 1510180) in space group F-43m."]}, "run_times": {"this_property": ["Our DFT code, r²SCAN single point with independent-particle optics (6 atoms, 600 k-points, 95 bands, k·p interpolation between the k-points): 72 s on 4 vCPUs (AMD EPYC)."]}}